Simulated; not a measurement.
{"formula": "Zr5GaSb3", "space_group": "P6_3/mcm", "property": "optical response and colour of a metal", "method": {"name": "r²SCAN", "program": "dft", "known_error": "In our tests on 21 metals, its reflectance near 633 nm missed the measured one by 4 percentage points in the median, but by 19 to 28 in copper, TiN and AuAl₂, and in an earlier test by 38 in VN."}, "notes": ["The spectrum is that of independent particles, without local fields or spin–orbit coupling. The free electrons' damping isn't calculated, but taken as 0.1 eV. The transitions between bands are smeared by 0.1 eV, and their lifetimes, which would smooth peaks and dips, are left out.", "A reflectance is a flat surface's at normal incidence, and the colour is that of its mirror reflection in daylight. They and ε are means over polarisations. The film is free-standing and has that mean ε, and the sunlight is AM1.5G. The sphere is far smaller than the wavelength, and a value for a range is a mean over photon energy.", "The lowest plasmon is taken as the first energy at which ε₁ rises through zero with an ε₂ under 2, or under 5 if that zero is sharp. The strongest peak of energy loss can lie far higher. Over 8 eV ε₁ often grazes zero, so the plasmon can be many eV wide, and another zero could have counted. Its energy hasn't been tested against measurement."], "structure": {"cell": {"a": 8.665, "c": 5.848}, "sites": [["Zr", "4d", "1/3", "2/3", 0], ["Zr", "6g", 0.2667, 0, 0.25], ["Ga", "2b", 0, 0, 0], ["Sb", "6g", 0.6102, 0, 0.25]], "relaxed_in": "r²SCAN", "starting_structure": "a calculated one from the Open Quantum Materials Database"}, "values": {"unscreened_plasma_energy_of_free_electrons_eV": 2.28, "least_unscreened_plasma_energy_over_polarisations_eV": 2.2, "polarisation_of_plasmon_and_onset": "none, as they are those of the mean ε", "lowest_plasmon_eV": 17.24, "interband_onset_eV": null, "reflectance_percent": {"450 nm": 44, "550 nm": 50, "633 nm": 54, "650 nm": 54}, "permittivity_at_633_nm": {"ε1": -0.33, "ε2": 19}, "interband_ε2": {"0.5 eV": 63, "0.75 eV": 52, "1 eV": 44, "1.25 eV": 33, "1.5 eV": 29, "2 eV": 19, "3 eV": 14, "5 eV": 12}, "plasmonic_quality_−ε1/ε2_at_633_nm": 0.02, "colour_CIELAB": {"L*": 76, "a*": 2, "b*": 6, "C*": 6}, "sunlight_absorbed_by_an_opaque_piece_percent": 44, "daylight_through_a_10_nm_film_percent": 27, "width_of_hyperbolic_range_eV": 0.0, "absorption_of_a_small_sphere_in_water_um2_per_um3": {"400 to 700 nm": 15, "700 to 1350 nm": 4.7}, "mean_interband_ε2_from_800_to_2500_nm": 42}, "ground_state": {"method": "r²SCAN", "program": "dft", "energy_above_hull_meV_per_atom": 0, "magnetic_order": "none"}, "notes_on_the_results": {"notes": ["The free electrons' plasma energy is 2.28 eV (2.2 across c and 2.4 along c). The mean ε₁ first rises through zero at 0.44 eV, but with an ε₂ of 77 that is too damped to count as a plasmon. The lowest zero that is sharp, or has little loss, is the plasmon at 17.24 eV.", "The mean ε₂ of the transitions between bands is already over 1 at 0.3 eV, the lowest energy that is looked at, so no onset is given. A clear window, in which it stays under 1 just above the plasmon, is looked for only where the plasmon lies under 5 eV.", "At 633 nm, by axis, ε is 2.8 + 19i across c and −6.5 + 19i along c. Depending on the polarisation, it reflects 51% across c and 60% along c, a contrast of 10 points by the unrounded values.", "The absorption of a small sphere of it in water has no strong, clear peak between 0.5 and 5 eV, but rises to 39 μm² per μm³ by 5 eV. The sphere's plasmon needs ε₁ near −3.5 and a small ε₂.", "From 4.27 eV to 5.36 eV, ε₁ is negative for one polarisation and positive for another, and that is the widest of several such stretches. But to count as hyperbolic it has to be larger in size than ε₂ in both, and no such range is 0.05 eV wide. Within that stretch it comes nearest at 5.05 eV, where ε is 2.1 + 13i across c and −2.0 + 12i along c."]}, "run_times": {"this_property": ["r²SCAN single point with independent-particle optics (18 atoms, 200 k-points, 277 bands, k·p interpolation between the k-points): 3.5 min on 4 vCPUs (AMD EPYC)."]}}